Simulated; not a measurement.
{"formula": "Mg2SnSiP4", "space_group": "I-4", "property": "point defect", "of": {"defect": "Ni on Sn's site"}, "method": {"name": "r²SCAN supercell at one k-point, searched from several starting structures in PBEsol, corrected for its size, and set against HSE06's band edges", "program": "VASP 6.6.1, with our DFT code for the band edges and the permittivity, and pydefect 0.10.1 for the correction", "known_error": "Twenty-nine levels of Ti to Cu, nearly all in tetrahedral semiconductors, were 0.2 eV from measured ones on average, but both in gaps of over 3.5 eV were 0.8 too high; formation energies were 0.5 eV off for Schottky and Frenkel pairs, nearly all in halides, and a like calculation of neutral oxygen vacancies was 0.8 eV off."}, "notes": ["Charges from +2 to −4 were calculated, in a supercell of 48 atoms whose images lie 10.7 Å apart. There, at one mean-value k-point, away from Γ, VASP relaxed 30 defect structures with PBEsol, and then, with r²SCAN, the best at each charge that the defect held. A relaxation stops, often at its first step in the second functional, once it is predicted to gain under 4 meV more in the first or 8 meV in the second, and that gain is counted. One that runs out of steps may have up to 50 meV left. The size correction (after Kumagai and Oba) uses a static permittivity of 10.3 to 10.9 by axis.", "The remaining notes are on the crystal's structure and ground state.", "The gap in r²SCAN is typically 20 to 30% too narrow, by our tests."], "caution": "Some of these results are doubtful; see the notes after them.", "structure": {"cell": {"a": 5.8, "c": 10.888}, "sites": [["Mg", "2a", 0, 0, 0], ["Mg", "2c", 0, 0.5, 0.25], ["Sn", "2b", 0, 0, 0.5], ["Si", "2d", 0, 0.5, 0.75], ["P", "8g", 0.2287, 0.273, 0.8661]], "relaxed_in": "r²SCAN", "starting_structure": "a calculated one from the Open Quantum Materials Database"}, "values": {"host_band_gap_eV": 2.34, "stable_charges": [2, 1, 0, -1, -2], "transition_levels": [{"charges": "+2/+1", "above_valence_band_eV": 0.06, "below_conduction_band_eV": 2.28}, {"charges": "+1/0", "above_valence_band_eV": 0.45, "below_conduction_band_eV": 1.89}, {"charges": "0/-1", "above_valence_band_eV": 0.84, "below_conduction_band_eV": 1.5}, {"charges": "-1/-2", "above_valence_band_eV": 1.75, "below_conduction_band_eV": 0.59}], "formation_energy_with_fermi_level_at_valence_band_top_eV": {"+2": 2.33, "+1": 2.39, "0": 2.84, "-1": 3.69, "-2": 5.43, "-3": 8.17}, "formation_energy_with_fermi_level_in_mid_gap_eV": 2.52, "growth_for_these_energies": {"favours_the_defect": "most", "chemical_potentials_from_elements_at_0_K_eV": {"Ni": -0.85, "Sn": 0.0}, "in_equilibrium_with": ["elemental Sn", "solid MgSiP₂ from the Materials Project", "solid Mg₃P₂ from the Materials Project", "solid NiP₂ from the Materials Project"]}, "unpaired_electrons": {"+2": 0, "+1": 1, "0": 2, "-1": 3, "-2": 2}, "capture_of_a_carrier": {"charge_before": 0, "captures": "electron", "zero_phonon_line_eV": 1.5, "relaxation_energy_eV": 0.21, "mean_phonon_energy_meV": 37, "huang_rhys_factor": 5.8, "classical_barrier_to_nonradiative_capture_eV": 1.92, "emission_peak_if_radiative_eV": 1.28, "emission_width_at_300_K_eV": 0.27}}, "ground_state": {"method": "r²SCAN", "program": "our DFT code", "energy_above_hull_meV_per_atom": 4, "magnetic_order": "none"}, "notes_on_the_results": {"notes": ["Aligned by the mean electrostatic potential, HSE06's valence-band top lies 0.29 eV below r²SCAN's, and its conduction-band bottom 0.08 eV above r²SCAN's, whose gap is 1.97 eV with the supercell's settings. These values leave out spin–orbit coupling, which hardly changes the ground state's gap. Unless it is said below, a deep level stays put while those edges move, so its depth changes by that edge's shift.", "At a charge of −2, with two unpaired electrons and 78% of the atoms' spin on one Ni, it has 4 P at 2.31 Å, where Sn had 4 P at 2.52 Å. At a charge of −1, with three unpaired electrons and 62% of the atoms' spin on one Ni, it has 4 P at 2.27 Å, where Sn had 4 P at 2.52 Å. At a charge of 0, with two unpaired electrons and 65% of the atoms' spin on one Ni, it has 4 P at 2.24 Å, where Sn had 4 P at 2.52 Å. At a charge of +1, with one unpaired electron and 61% of the atoms' spin on one Ni, it has 4 P at 2.20 to 2.23 Å, where Sn had 4 P at 2.52 Å. At a charge of +2, it has 4 P at 2.17 to 2.21 Å, where Sn had 4 P at 2.52 Å.", "These energies put the crystal 4 meV per atom above its competing phases of other formulas, which is within the functional's error, so it is taken as level with them, which narrows the chemical potentials' range or fixes them.", "At a charge of 0 the defect can capture an electron from the conduction-band bottom, which frees 1.50 eV. The atoms then move, by 1.6 amu^½ Å in mass-weighted distance, and give 0.21 eV to phonons, so the emission peaks at 1.28 eV. Of that relaxation, 0.05 eV is the correction for the cell's size, mostly for the ions' polarisation beyond it. The motion and its forces are only those within the cell. By the forces that set off that motion, the phonons' mean energy is 37 meV, and so the Huang–Rhys factor is 5.8. That makes the band 0.21 eV wide at half its height in the cold, and 0.27 eV at 300 K. The two states' parabolas cross 1.9 eV up, which is the classical barrier to capture without light. Any error in HSE06's gap passes into these energies. Stiff modes rule the phonons' mean energy, so the Huang–Rhys factor is a lower bound. This isn't the light of a transition within Ni's own d or f shells, which wasn't calculated. In our tests in GaN, this method's emission peaks were 0.15 to 0.9 eV too low.", "Where Ni has a partly filled d or f shell, its levels are less sure, since r²SCAN misplaces such a shell. That near the valence-band top, and at so high a charge, (+2/+1) may not lie in the gap at all, given the error of the correction for the cell's size.", "With the Fermi level at the valence-band top, the formation energy is 11.46 eV at a charge of −4. By these runs that charge is never stable, and in a larger cell the defect may not keep it.", "The size correction reaches 2.1 eV, so the energy at a charge of −3 is less sure. The level (+2/+1) lies inside r²SCAN's own valence band, and would leave the gap if it moved with that edge to HSE06's. Only the nearest neighbours are listed, so longer bonds may be left out."]}, "run_times": {"this_property": ["Our DFT code, r²SCAN single point (8 atoms, 4×4×4 k-mesh): 6 s on 4 vCPUs (AMD EPYC).", "Our DFT code, HSE06 single point with band energies (8 atoms, 4×4×4 k-mesh, bands at 2 k-points): 41 s on 16 vCPUs (AMD EPYC).", "Our DFT code, r²SCAN single point with band energies (8 atoms, 5×5×5 k-mesh, bands at 4 k-points): 9 s on 4 vCPUs (AMD EPYC).", "Our DFT code, r²SCAN DFPT Γ-point phonons, permittivity and Born charges with their ground state (8 atoms, 75 k-points, further k-points of its own for the field's response): 23 s on 16 vCPUs (AMD EPYC).", "pydefect, finite-size charge corrections, 34 runs: 2 to 3 s each on 4 vCPUs, summing to 72 s.", "Its runs, timed or not, include those on the perfect crystal, and any on an element, but not those behind its hull of competing phases."]}}